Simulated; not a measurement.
{"material": "amorphous SiO₂/largely crystalline HfO₂ with an oxide layer of 75% Li and 25% Sc", "family": "dipole layers between amorphous silica and largely crystalline hafnia", "design": {"dopant": "Li", "codopant": "Sc", "share": 25}, "added_cations_1e14_per_cm2": {"Li": 5.44, "Sc": 1.81}, "method": "Learned potentials made this structure. NEP89 quenched the two films, and PET-MAD relaxed them, and then, with every mass set to 25 u, melted the middle of the stack at 5000 K, held it at 3200 K for 4.5 ps, cooled it to 1400 K in 9 ps and then to 100 K, and relaxed it. r²SCAN at 500 eV (PAW, Γ point, dipole correction) then relaxed it for up to 12 steps, towards 0.12 eV/Å. Atoms tagged 0 stayed where the potentials put them, and those tagged 2 moved as one body. The undoped stacks' and crystalline oxides' values were calculated beforehand in the DFT code, with the same PAW files. A threshold shift is the vacuum step of a blank, which is the same stack with a layer of HfO₂, less this stack's.", "check_against_measurements": "This method missed its check: for six elements, differences between mean shifts were 0.32 V off, where 0.25 was allowed and predicting no change gives 0.44. That supports a large change's direction, and not its size. The other quantities are unchecked. No measured shift was compared for Li. Measured with Sc alone, in other stacks: −0.05 V for a whole film of its oxide, with fixed charge taken out (Adachi et al., ECS Transactions 11(4), 157, 2007).", "limits": "There is no silicon channel, gate metal or fixed charge, and the layer was put at the interface by hand. The potentials have no explicit long-range electrostatics. PET-MAD's energies favour large dipoles more than r²SCAN's do, so it probably exaggerates differences between layers. The slab's free faces can set its gap. The melt's height is fixed by an assumed volume for each oxide, which the added thickness mostly repeats.", "note": "This is one small glass. Its step scatters from glass to glass by 0.6 to 1.2 V, depending on the layer, so only the mean of many is a prediction. A state's shares are as the DFT code divides it among the atoms, and another division would give other shares.", "zero_of_the_shifts": "The blank only adds HfO₂ to HfO₂, which should shift nothing, yet its vacuum step lies 0.26 ± 0.05 V from that of the stack with no layer, for an unknown cause. So the zero of these shifts is unsure by about that much, and those from the blank were mostly more negative than the measured ones.", "threshold_shift_of_all_cells_V": {"mean": -0.676, "standard_error": 0.066, "cells": 127, "mean_from_the_stack_with_no_layer": -0.414}, "r2SCAN": {"vacuum_step_hafnia_less_silica_eV": -0.995, "slab_gap_eV": 4.141, "highest_filled_state_shares": {"O": 0.95, "Si": 0.02, "Hf": 0.01, "Li": 0.02, "Sc": 0.0}, "lowest_empty_state_shares": {"O": 0.46, "Si": 0.0, "Hf": 0.52, "Li": 0.0, "Sc": 0.01}, "threshold_shift_V": -0.344, "largest_force_left_eV_per_angstrom": 0.084, "dopants": {"Li": {"effective_coordination_number": 3.23, "oxygen_bond_angstrom": 1.973, "share_of_its_oxygens_on_Si": 0.47, "share_of_its_oxygens_on_Hf": 0.76}, "Sc": {"effective_coordination_number": 4.82, "oxygen_bond_angstrom": 2.1, "share_of_its_oxygens_on_Si": 0.45, "share_of_its_oxygens_on_Hf": 0.91}}, "Si_O_Si_bridges": 39, "oxygens_on_one_Si": 18, "O_O_bonds": 0}, "structure_from_the_learned_potentials": {"cell_angstrom": [10.5, 10.5, 28.0], "elements": "O Si O O O O Si O O O Si O O O Si O O Si O Si O Si O O O Si O Si Si O Si Si O O O O Si O O O O O Si O O O O O Si Si Si Si O O O O O O O O Si O O Si Si Si O O Si O Si O Hf O O O Hf Hf Hf O O O Hf Hf O O O Hf Hf O O Hf O O O O Hf O O Hf Hf Hf O O O O O O Hf O Hf O O O O O Hf O Hf Hf O Hf O Hf O O O O O O Hf O Hf O O O O O Hf Hf O O O O O Li Li O O Li O O Li Sc Sc O Li Li", "tags": "10101111011001011011101010001011110111000010000100101010010000010110110022222221112212211212111112211222112221112121212121212121221122121211121111111111111111", "positions_angstrom": [[0.318, 3.04, 14.378], [9.276, 6.598, 9.001], [4.789, 10.31, 11.41], [2.996, 5.014, 5.284], [8.433, 3.326, 10.38], [7.064, 4.735, 12.047], [7.297, 5.276, 16.333], [10.222, 9.719, 15.682], [1.563, 6.036, 7.015], [8.78, 6.039, 10.455], [3.027, 7.329, 15.459], [9.256, 2.443, 7.569], [2.486, 1.594, 9.009], [8.575, 1.119, 14.266], [8.118, 1.306, 7.458], [7.59, 1.216, 11.73], [4.423, 4.17, 12.371], [5.619, 5.34, 8.555], [8.82, 4.74, 16.641], [3.534, 9.582, 10.696], [0.266, 5.582, 14.777], [3.418, 9.474, 7.538], [2.139, 10.239, 11.254], [8.483, 7.932, 8.483], [0.873, 0.346, 13.42], [4.455, 5.193, 5.987], [5.246, 6.572, 5.625], [1.819, 4.564, 6.352], [4.608, 1.27, 14.767], [4.248, 5.209, 7.645], [1.615, 0.979, 12.112], [1.564, 2.681, 9.82], [2.836, 2.074, 12.48], [1.839, 4.55, 12.984], [0.328, 7.123, 8.948], [7.419, 6.243, 15.107], [7.305, 0.822, 13.321], [2.56, 3.767, 10.536], [0.644, 3.569, 8.856], [4.739, 2.2, 7.701], [10.146, 8.079, 6.574], [4.772, 8.794, 6.962], [8.545, 4.676, 11.33], [6.522, 4.073, 8.036], [7.016, 1.912, 6.424], [3.622, 9.763, 9.141], [6.17, 6.789, 8.083], [5.872, 2.759, 10.708], [5.922, 2.996, 6.945], [5.887, 7.631, 6.71], [7.354, 2.07, 10.358], [8.675, 8.676, 7.057], [0.761, 1.903, 11.029], [8.685, 10.321, 7.106], [3.643, 8.131, 11.374], [0.257, 4.085, 6.248], [2.465, 3.141, 6.873], [9.695, 4.576, 12.457], [2.119, 8.528, 7.391], [7.323, 1.287, 8.872], [10.026, 3.853, 7.702], [3.101, 0.407, 6.805], [5.366, 3.873, 5.685], [5.681, 4.278, 11.334], [0.922, 7.451, 7.454], [0.316, 4.461, 13.631], [3.999, 0.078, 13.938], [9.201, 5.213, 8.102], [2.874, 3.688, 12.117], [5.359, 5.293, 10.128], [3.167, 1.871, 7.553], [7.318, 8.254, 6.22], [9.836, 2.42, 21.186], [8.481, 9.424, 22.647], [3.231, 5.92, 22.657], [8.481, 5.919, 22.648], [9.849, 5.918, 21.18], [7.18, 4.167, 22.286], [9.849, 9.421, 21.178], [6.98, 0.612, 17.413], [5.902, 7.426, 13.277], [9.559, 1.309, 16.968], [1.934, 7.669, 22.286], [7.186, 7.67, 22.278], [1.686, 6.444, 18.253], [8.423, 0.684, 20.696], [6.031, 2.422, 22.714], [9.07, 3.914, 18.533], [8.129, 7.267, 18.664], [3.173, 4.162, 20.705], [3.471, 4.016, 17.287], [1.926, 0.672, 22.294], [9.932, 2.307, 19.195], [4.586, 9.28, 18.979], [4.738, 2.415, 18.906], [9.466, 8.062, 13.558], [4.639, 8.868, 12.973], [0.779, 2.42, 22.716], [5.702, 4.167, 20.902], [10.45, 1.253, 15.126], [2.309, 4.533, 18.783], [4.597, 5.92, 21.184], [0.453, 4.167, 20.903], [6.041, 5.925, 22.706], [4.2, 5.781, 19.094], [4.693, 0.643, 16.338], [3.185, 7.672, 20.702], [5.701, 0.674, 20.902], [4.584, 2.421, 21.193], [0.599, 4.269, 17.61], [0.682, 0.87, 18.392], [2.944, 8.197, 14.084], [6.042, 9.418, 22.708], [3.789, 2.607, 15.186], [5.712, 7.671, 20.89], [7.186, 8.933, 18.473], [7.18, 0.673, 22.285], [7.268, 3.216, 18.423], [4.596, 9.422, 21.186], [8.612, 9.961, 17.123], [3.222, 2.423, 22.674], [3.009, 8.012, 18.582], [8.424, 4.161, 20.698], [3.407, 2.021, 17.312], [0.79, 5.923, 22.71], [9.379, 7.624, 17.163], [3.23, 9.423, 22.658], [2.046, 2.369, 18.812], [0.453, 0.674, 20.903], [3.172, 0.684, 20.707], [7.565, 8.002, 14.165], [3.403, 5.808, 15.307], [1.928, 4.167, 22.293], [8.473, 2.422, 22.665], [9.56, 5.833, 19.105], [0.463, 7.67, 20.893], [7.109, 8.95, 15.907], [8.436, 7.672, 20.692], [5.64, 9.547, 17.259], [0.162, 6.028, 16.728], [9.769, 9.788, 18.793], [0.789, 9.417, 22.709], [1.62, 1.212, 16.55], [6.165, 4.13, 16.244], [6.012, 1.707, 13.962], [4.776, 1.504, 11.968], [0.573, 8.77, 17.186], [6.867, 5.982, 17.814], [3.956, 8.095, 16.671], [7.141, 2.331, 16.666], [1.43, 7.597, 15.951], [1.837, 9.55, 18.392], [2.543, 4.163, 15.335], [5.477, 4.236, 18.31], [0.643, 8.707, 14.2], [6.785, 9.794, 13.33], [6.909, 1.391, 19.17], [4.801, 4.571, 15.004]]}, "structure_after_r2SCAN": {"cell_angstrom": [10.5, 10.5, 28.0], "elements": "O Si O O O O Si O O O Si O O O Si O O Si O Si O Si O O O Si O Si Si O Si Si O O O O Si O O O O O Si O O O O O Si Si Si Si O O O O O O O O Si O O Si Si Si O O Si O Si O Hf O O O Hf Hf Hf O O O Hf Hf O O O Hf Hf O O Hf O O O O Hf O O Hf Hf Hf O O O O O O Hf O Hf O O O O O Hf O Hf Hf O Hf O Hf O O O O O O Hf O Hf O O O O O Hf Hf O O O O O Li Li O O Li O O Li Sc Sc O Li Li", "tags": "10101111011001011011101010001011110111000010000100101010010000010110110022222221112212211212111112211222112221112121212121212121221122121211121111111111111111", "positions_angstrom": [[0.489, 3.096, 14.335], [9.276, 6.598, 9.001], [5.034, 10.258, 11.267], [2.996, 5.014, 5.284], [8.497, 3.346, 10.347], [7.151, 4.712, 12.059], [7.608, 5.298, 16.197], [10.512, 9.737, 15.644], [1.563, 6.036, 7.015], [8.812, 6.048, 10.463], [3.33, 7.346, 15.384], [9.256, 2.443, 7.569], [2.486, 1.594, 9.009], [8.858, 1.103, 14.214], [8.118, 1.306, 7.458], [7.77, 1.238, 11.704], [4.517, 4.215, 12.359], [5.619, 5.34, 8.555], [9.115, 4.749, 16.538], [3.7, 9.56, 10.685], [0.439, 5.671, 14.702], [3.418, 9.474, 7.538], [2.356, 10.267, 11.295], [8.483, 7.932, 8.483], [1.092, 0.362, 13.413], [4.455, 5.193, 5.987], [5.246, 6.572, 5.625], [1.819, 4.564, 6.352], [4.897, 1.276, 14.712], [4.248, 5.209, 7.645], [1.774, 1.011, 12.093], [1.599, 2.703, 9.814], [2.948, 2.139, 12.448], [1.941, 4.625, 12.883], [0.328, 7.123, 8.948], [7.759, 6.25, 14.962], [7.563, 0.846, 13.301], [2.635, 3.788, 10.476], [0.644, 3.569, 8.856], [4.739, 2.2, 7.701], [10.146, 8.079, 6.574], [4.772, 8.794, 6.962], [8.625, 4.672, 11.332], [6.522, 4.073, 8.036], [7.016, 1.912, 6.424], [3.622, 9.763, 9.141], [6.17, 6.789, 8.083], [5.952, 2.748, 10.727], [5.922, 2.996, 6.945], [5.887, 7.631, 6.71], [7.428, 2.076, 10.355], [8.675, 8.676, 7.057], [0.851, 1.9, 11.038], [8.685, 10.321, 7.106], [3.821, 8.111, 11.359], [0.257, 4.085, 6.248], [2.465, 3.141, 6.873], [9.793, 4.586, 12.44], [2.119, 8.528, 7.391], [7.323, 1.287, 8.872], [10.026, 3.853, 7.702], [3.101, 0.407, 6.805], [5.366, 3.873, 5.685], [5.775, 4.271, 11.33], [0.922, 7.451, 7.454], [0.457, 4.519, 13.593], [4.31, 0.206, 13.714], [9.201, 5.213, 8.102], [2.976, 3.739, 12.056], [5.425, 5.292, 10.133], [3.167, 1.871, 7.553], [7.318, 8.254, 6.22], [10.182, 2.415, 21.076], [8.827, 9.419, 22.536], [3.576, 5.915, 22.546], [8.827, 5.914, 22.538], [10.195, 5.914, 21.069], [7.525, 4.162, 22.175], [10.194, 9.416, 21.068], [7.227, 0.611, 17.248], [6.185, 7.43, 13.169], [9.815, 1.334, 16.91], [2.28, 7.664, 22.176], [7.532, 7.665, 22.168], [1.998, 6.431, 18.188], [8.768, 0.679, 20.586], [6.377, 2.417, 22.604], [9.364, 3.894, 18.417], [8.423, 7.267, 18.568], [3.518, 4.157, 20.595], [3.767, 4.008, 17.214], [2.272, 0.667, 22.183], [10.281, 2.328, 19.093], [4.91, 9.26, 18.89], [5.094, 2.392, 18.77], [9.74, 8.152, 13.452], [4.921, 8.872, 12.883], [1.124, 2.415, 22.606], [6.047, 4.163, 20.791], [10.726, 1.301, 15.094], [2.59, 4.51, 18.703], [4.942, 5.915, 21.074], [0.799, 4.162, 20.793], [6.387, 5.92, 22.596], [4.54, 5.784, 18.988], [4.899, 0.546, 16.224], [3.531, 7.667, 20.592], [6.046, 0.669, 20.792], [4.93, 2.416, 21.083], [0.911, 4.261, 17.494], [0.987, 0.865, 18.314], [3.275, 8.29, 14.064], [6.388, 9.414, 22.598], [4.083, 2.602, 15.146], [6.057, 7.667, 20.78], [7.509, 8.949, 18.379], [7.525, 0.668, 22.175], [7.556, 3.241, 18.261], [4.942, 9.417, 21.076], [8.897, 9.975, 17.046], [3.568, 2.418, 22.564], [3.327, 7.998, 18.495], [8.769, 4.156, 20.587], [3.714, 2.002, 17.239], [1.135, 5.919, 22.6], [9.671, 7.643, 17.087], [3.576, 9.418, 22.548], [2.378, 2.36, 18.739], [0.798, 0.669, 20.792], [3.517, 0.679, 20.597], [7.85, 8.025, 14.061], [3.718, 5.835, 15.166], [2.274, 4.162, 22.182], [8.819, 2.417, 22.555], [9.866, 5.825, 18.978], [0.809, 7.666, 20.783], [7.406, 8.906, 15.824], [8.782, 7.667, 20.582], [5.942, 9.513, 17.162], [0.446, 6.052, 16.677], [10.105, 9.789, 18.696], [1.134, 9.412, 22.599], [1.894, 1.233, 16.476], [6.453, 4.178, 16.071], [6.335, 1.743, 14.014], [4.826, 1.365, 12.048], [0.876, 8.788, 17.129], [7.158, 6.015, 17.668], [4.276, 8.06, 16.597], [7.456, 2.343, 16.473], [1.739, 7.592, 15.886], [2.171, 9.547, 18.302], [2.941, 4.176, 15.366], [5.759, 4.279, 18.125], [0.906, 8.748, 14.14], [7.024, 9.822, 13.288], [6.972, 1.49, 18.944], [5.193, 4.726, 14.681]]}, "run_times": ["melt and quench of 2 cells with the learned potential PET-MAD, 64 runs (158 atoms): 2,094 to 6,253 s each on 4 vCPUs (AMD EPYC, Intel Xeon).", "r²SCAN relaxation, 127 runs (158 atoms): 86 to 1,004 s each on 16 vCPUs (AMD EPYC, Intel Xeon).", "HSE06 single point, 4 runs (158 atoms): 359 to 595 s each on 16 vCPUs (AMD EPYC, Intel Xeon)."]}